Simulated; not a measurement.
{"formula": "La2Rh4InSb3", "space_group": "P-4m2", "property": "relaxed structure and formation energy", "method": {"name": "r²SCAN", "program": "dft", "known_error": "On compounds other than oxides and halides in our tests, it missed measured formation enthalpies by 0.06 eV per atom and volumes by 1.6% on average. Its competing phases and elements may have used any of our builds. Put on one zero, their energies agreed within 0.13 meV per atom in nine of ten, but about one magnetic run in fifty ended in another state."}, "notes": ["A learned potential took the relaxation's first steps, and DFT finished it. No distortion of lower symmetry was looked for, except any that an order of spins or orbitals brings, so the crystal may be unstable against one.", "The values with spin–orbit coupling rest on a further run, with no atom moved and the spins started along c. All the others leave it out.", "The hull is built from a list of measured and predicted phases of these elements, in the same method. Most of those were relaxed by a learned potential and then loosely by DFT, which in a few left the potential's cell as it was.", "In our tests the cohesive energies of 22 transition metals missed by 0.4 eV per atom on average, and a compound carries its elements' errors in proportion.", "The states at the Fermi level are averaged over about 0.1 eV.", "A label such as Rh1 counts that element's sites, in the structure's order.", "Our list of phases has no other structure of this formula, so none was compared.", "The magnetic orders were compared without spin–orbit coupling, which is strong on Rh, and can change which is lowest."], "caution": "Some of these results are doubtful; see the notes after them.", "values": {"formation_energy_eV_per_atom": -0.912, "energy_above_hull_meV_per_atom": 0, "cohesive_energy_eV_per_atom": 4.88, "band_gap_eV": 0.0, "states_at_fermi_level_per_eV_per_atom": 0.55, "unenhanced_sommerfeld_coefficient_mJ_per_K2_per_mol_of_atoms": 1.3, "density_g_per_cm3": 8.95, "volume_Å3_per_atom": 21.69, "magnetic_order": "ferromagnetic", "kind_of_order_is_decided_in_this_method": false, "net_moment_μB_per_formula_unit": 0.82, "formation_energy_with_spin_orbit_eV_per_atom": -0.909, "band_gap_with_spin_orbit_eV": 0.0, "states_at_fermi_level_with_spin_orbit_per_eV_per_atom": 0.56, "dimensions_of_bonding": 3, "is_polar": false, "nearest_neighbours_Å": {"Rh–Sb": 2.57, "Rh–In": 2.66, "La–Sb": 3.42}, "neighbours": {"La": "6 Sb (4 at 3.42 and 2 at 3.52 Å), 8 Rh (4 at 3.43 and 4 at 3.49 Å) and 2 In at 3.52 Å [1 more Sb at 4.07 Å]", "Rh1 and Rh2": "4 Sb at 2.64 Å, 4 Rh at 3.17 Å and 4 La at 3.49 Å", "Rh3": "3 Sb (1 at 2.57 and 2 at 2.66 Å), 2 In at 2.66 Å and 4 La at 3.43 Å", "In": "4 Rh at 2.66 Å, 4 Sb at 3.17 Å and 4 La at 3.52 Å [distorted cuboctahedron]", "Sb1": "4 Rh at 2.66 Å, 4 In at 3.17 Å and 4 La at 3.52 Å [distorted cuboctahedron]", "Sb2": "5 Rh (1 at 2.57 and 4 at 2.64 Å) and 4 La at 3.42 Å [1 more La at 4.07 Å]"}, "lowest_mixture_of_other_formulas": [{"formula": "LaRh2Sb2", "space_group": "P4/nmm", "share_of_atoms": 0.5, "formation_energy_eV_per_atom": -0.944, "structure_is_by_analogy": true}, {"formula": "LaRhSb", "space_group": "Pnma", "share_of_atoms": 0.3, "formation_energy_eV_per_atom": -1.1, "structure_is_from": "the Materials Project"}, {"formula": "RhIn", "space_group": "Pm-3m", "share_of_atoms": 0.2, "formation_energy_eV_per_atom": -0.515, "structure_is_from": "the Materials Project"}], "energy_above_that_mixture_meV_per_atom": -7}, "structure": {"cell": {"a": 4.49, "c": 10.761}, "sites": [["La", "2g", 0, 0.5, 0.2484], ["Rh", "1a", 0, 0, 0], ["Rh", "1b", 0.5, 0.5, 0], ["Rh", "2g", 0, 0.5, 0.632], ["In", "1c", 0.5, 0.5, 0.5], ["Sb", "1d", 0, 0, 0.5], ["Sb", "2g", 0, 0.5, 0.8704]], "relaxed_in": "r²SCAN", "before_relaxation": {"source": "a calculated one from the Alexandria database", "space_group": "P-4m2", "cell": {"a": 4.501, "c": 10.854}, "sites": [["La", "2g", 0, 0.5, 0.2491], ["Rh", "1a", 0, 0, 0], ["Rh", "1b", 0.5, 0.5, 0], ["Rh", "2g", 0, 0.5, 0.6335], ["In", "1c", 0.5, 0.5, 0.5], ["Sb", "1d", 0, 0, 0.5], ["Sb", "2g", 0, 0.5, 0.87]]}}, "notes_on_the_results": {"notes": ["Another state ties with parallel spins, which are shown by convention.", "The formation energy is relative to double hcp La, fcc Rh, tetragonal In and rhombohedral Sb.", "The magnetic order is undecided, since the lowest states are too close to rank with confidence. DFT often gives a metal weak moments that the real one lacks, so this one's may not be real."]}, "run_times": {"relaxation_and_ground_state": ["The learned potential PET-MAD, first guess at the structure, which DFT may not use (10 atoms): 16 s on 4 vCPUs (AMD EPYC).", "r²SCAN single point, 7 runs: from 15 s (10 atoms, 144 k-points, light settings) to 94 s (20 atoms, 72 k-points, spin-polarised, light settings) on 4 vCPUs (AMD EPYC), summing to 4.9 min.", "r²SCAN single point, 6 runs (spin-polarised): from 22 s (10 atoms, 512 k-points) to 79 s (40 atoms, 48 k-points, light settings) on 16 vCPUs (AMD EPYC), summing to 3.8 min.", "r²SCAN relaxation (10 atoms, 196 k-points, spin-polarised, 6 steps): 23 s on 16 vCPUs (AMD EPYC).", "r²SCAN single point (10 atoms, 144 k-points, spin-polarised, light settings): 78 s on 4 vCPUs (AMD EPYC).", "r²SCAN single point, 2 runs (20 atoms, 72 k-points, spin-polarised, light settings): 73 to 95 s each on 16 vCPUs (AMD EPYC).", "r²SCAN single point with band energies (10 atoms, 512 k-points, bands at 121 k-points, spin-polarised): 39 s on 16 vCPUs (AMD EPYC).", "r²SCAN single point with density of states (10 atoms, 147 k-points, 1,176-point k-mesh for the density of states, spin-polarised): 25 s on 16 vCPUs (AMD EPYC).", "r²SCAN+SOC single point with density of states (10 atoms, 147 k-points, 1,176-point k-mesh for the density of states): 49 s on 16 vCPUs (AMD EPYC).", "Together these used 2.8 vCPU-hours."]}}